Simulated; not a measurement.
{"formula": "CsPb2NiCl8", "space_group": "P-1", "property": "magnetic ground state among collinear orders", "method": {"name": "r²SCAN+U+rVV10 (U = 2.4 eV on Ni)", "program": "dft", "known_error": "On oxides and halides with a U in our tests, it told rightly whether a magnet has a net moment or is an antiferromagnet in 158 of 184, missed measured ordered moments by 0.3 μB on average, and gave an order to 10 of 11 that really have none. Its competing phases and elements may have used any of our builds. Put on one zero, their energies agreed within 0.13 meV per atom in nine of ten, but about one magnetic run in fifty ended in another state."}, "notes": ["The moments are spins alone, and a site's is that within a sphere whose radius is about 0.4 of its atom's shortest bond.", "A label such as Cl2 counts that element's sites, in the structure's order.", "The values with spin–orbit coupling rest on a further run, with no atom moved and the spins started along c. All the others leave it out.", "The polarisation is averaged over about 0.1 eV.", "Moments that are too large can reverse the polarisation's sign, as they do in iron."], "caution": "Some of these results are doubtful; see the notes after them.", "structure": {"cell": {"a": 6.421, "b": 6.74, "c": 8.112, "alpha": 71.69, "beta": 91.12, "gamma": 91.05}, "sites": [["Cs", "1a", 0, 0, 0], ["Pb", "2i", 0.4706, 0.4705, 0.2649], ["Ni", "1g", 0, 0.5, 0.5], ["Cl", "2i", 0.017, 0.4499, 0.2194], ["Cl", "2i", 0.2479, 0.2437, 0.6037], ["Cl", "2i", 0.2532, 0.7642, 0.4147], ["Cl", "2i", 0.4936, 0.7824, 0.9466]], "relaxed_in": "r²SCAN+U+rVV10 (U = 2.4 eV on Ni)", "starting_structure": "a calculated one from the Alexandria database"}, "values": {"magnetic_order": "ferromagnetic", "kind_of_order_is_decided_in_this_method": false, "net_moment_μB_per_formula_unit": 1.05, "magnetisation_T": 0.037, "site_moments_μB": {"Ni": 1.41, "Cl2": -0.06, "Cl3": -0.05}, "spin_polarisation_at_fermi_level_percent": 67, "with_spin_orbit": {"sizes_of_spin_moments_μB": {"Ni": 1.39}, "net_spin_moment_μB_per_formula_unit": 1.03}, "without_it_on_the_same_k_points": {"sizes_of_spin_moments_μB": {"Ni": 1.39}, "net_spin_moment_μB_per_formula_unit": 1.02}, "list_of_orders": [{"order": "parallel spins", "energy_meV_per_magnetic_atom": 0}, {"order": "spins opposed in none of the Ni–Ni pairs at 6.42 Å, all at 6.74 Å and none at 8.11 Å", "energy_meV_per_magnetic_atom": 1.0}, {"order": "spins opposed in none of the Ni–Ni pairs at 6.42 Å, none at 6.74 Å and half at 8.11 Å", "energy_meV_per_magnetic_atom": 10.4}, {"order": "spins opposed in none of the Ni–Ni pairs at 6.42 Å, all at 6.74 Å and all at 8.11 Å", "energy_meV_per_magnetic_atom": 34}, {"order": "spins opposed in all of the Ni–Ni pairs at 6.42 Å, none at 6.74 Å and none at 8.11 Å", "energy_meV_per_magnetic_atom": 77}]}, "ground_state": {"method": "r²SCAN+U+rVV10", "program": "dft", "energy_above_hull_meV_per_atom": 99}, "notes_on_the_results": {"notes": ["By their coarse meshes of k-points, the list's energies can be several meV off.", "The magnetic order is undecided, since the lowest states are too close to rank with confidence. One of them has opposed spins and no net moment, and the values are for another.", "This is the lowest state found from 14 collinear starts. The list's distances and energies, per Ni, are from rougher runs with fewer k-points, on the structure relaxed from parallel spins. With the full k-points, and relaxed only where that promised a gain, the best other state lies 2.0 meV per Ni higher. The list leaves out further states, from +36 up.", "The electrons with a U may settle in several states, and this is the lowest that a search found in this cell.", "The ground state's Fermi level lies about 0.5 eV below a gap of about 2.1 eV, with 1 hole between them for every 12 atoms. The minority spin has a gap of 2.55 eV, with the Fermi level within 0.05 eV of its lower edge.", "The crystal comes out as a metal with its U, which suits insulators: a U favours moments, and an order of charges or orbitals that would open a gap can be missed."]}}